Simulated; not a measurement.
{"formula": "K2CaThTe4", "space_group": "P2/m", "property": "relaxed structure and formation energy", "method": {"name": "r²SCAN+rVV10", "program": "our DFT code"}, "notes": ["A learned potential took the relaxation's first steps, and DFT finished it. No distortion of lower symmetry was looked for, except any that an order of spins or orbitals brings, so the crystal may be unstable against one.", "The values with spin–orbit coupling rest on a further run, with no atom moved. All the others leave it out. In our tests on ThN and ThTe, the coupling raised the formation energy by 0.01 eV per atom in our DFT code, but by 0.06 and 0.03 in VASP.", "The hull is built from a list of measured and predicted phases of these elements, in the same method. Most of those were relaxed by a learned potential and then loosely by DFT, which in a few left the potential's cell as it was.", "In our tests the cohesive energies of Th to Cm missed by up to 1 eV per atom.", "A label such as K1 counts that element's sites, in the structure's order.", "The formation energy is relative to bcc K, fcc Ca, fcc Th and trigonal Te.", "Our list of phases has no other structure of this formula, so none was compared.", "Thorium has no stable isotope, so this crystal is radioactive.", "The gap in r²SCAN+rVV10 is typically 20 to 30% too narrow, by our tests.", "With spin–orbit coupling a gap in r²SCAN+rVV10 is usually too narrow, so it needn't be nearer the real one than the gap without."], "values": {"formation_energy_eV_per_atom": -1.581, "energy_above_hull_meV_per_atom": 4, "cohesive_energy_eV_per_atom": 4.13, "band_gap_eV": 1.67, "gap_is_direct": true, "least_direct_gap_eV": 1.67, "density_g_per_cm3": 4.86, "volume_Å3_per_atom": 36.79, "magnetic_order": "none", "formation_energy_with_spin_orbit_eV_per_atom": -1.576, "band_gap_with_spin_orbit_eV": 1.45, "least_direct_gap_with_spin_orbit_eV": 1.45, "dimensions_of_bonding": 3, "is_polar": false, "nearest_neighbours_Å": {"Th–Te": 3.11, "Ca–Te": 3.19, "K–Te": 3.46}, "neighbours": {"K1": "6 Te (4 at 3.52 and 2 at 3.54 Å) [KTe₆ octahedron, angles 82 to 98°]", "K2": "6 Te (2 at 3.46 and 4 at 3.49 Å) [KTe₆ octahedron, angles 81 to 99°]", "Ca": "6 Te (4 at 3.19 and 2 at 3.20 Å) [CaTe₆ octahedron, angles 86 to 94°]", "Th": "6 Te (2 at 3.11 and 4 at 3.17 Å) [ThTe₆ octahedron, angles 87 to 93°]", "Te1": "1 Th at 3.11 Å, 2 Ca at 3.19 Å and 3 K (2 at 3.49 and 1 at 3.54 Å)", "Te2": "2 Th at 3.17 Å, 1 Ca at 3.20 Å and 3 K (1 at 3.46 and 2 at 3.52 Å)"}, "lowest_mixture_of_other_formulas": [{"formula": "K2ThTe3", "space_group": "C2/m", "share_of_atoms": 0.75, "formation_energy_eV_per_atom": -1.471, "structure_is_by_analogy": true}, {"formula": "CaTe", "space_group": "Fm-3m", "share_of_atoms": 0.25, "formation_energy_eV_per_atom": -1.927, "structure_is_from": "the Materials Project"}], "energy_above_that_mixture_meV_per_atom": 4}, "structure": {"cell": {"a": 7.902, "b": 4.611, "c": 8.498, "beta": 108.09}, "sites": [["K", "1a", 0, 0, 0], ["K", "1e", 0.5, 0.5, 0], ["Ca", "1f", 0, 0.5, 0.5], ["Th", "1g", 0.5, 0, 0.5], ["Te", "2m", 0.2453, 0, 0.7147], ["Te", "2n", 0.2658, 0.5, 0.2829]], "relaxed_in": "r²SCAN+rVV10", "before_relaxation": {"source": "a calculated one from the Alexandria database", "space_group": "P2/m", "cell": {"a": 7.972, "b": 4.644, "c": 8.64, "beta": 107.85}, "sites": [["K", "1a", 0, 0, 0], ["K", "1e", 0.5, 0.5, 0], ["Ca", "1f", 0, 0.5, 0.5], ["Th", "1g", 0.5, 0, 0.5], ["Te", "2m", 0.2454, 0, 0.7113], ["Te", "2n", 0.2687, 0.5, 0.287]]}}, "notes_on_the_results": {"notes": ["Through its 6 Te, Ca shares edges with 2 Ca and 4 Th. Through its 6 Te, Th shares edges with 4 Ca and 2 Th. That count leaves out K.", "No moments survive from a start with parallel spins.", "The band gap is direct, at Γ."], "on_the_method": {"known_error": "On compounds with a large volume per atom in our tests, it missed measured formation enthalpies by 0.06 eV per atom and volumes by 1.7% on average. Its competing phases and elements may have used any of our builds. Put on one zero, their energies agreed within 0.13 meV per atom in nine of ten, but about one magnetic run in fifty ended in another state."}}, "run_times": {"relaxation_and_ground_state": ["The learned potential PET-MAD, first guess at the structure, which DFT may not use (8 atoms): 10 s on 4 vCPUs (AMD EPYC).", "Our DFT code, r²SCAN+rVV10 single point, 2 runs (8 atoms): 7 s (24 k-points) and 12 s (32 k-points, spin-polarised) on 4 vCPUs (Intel Xeon).", "Our DFT code, r²SCAN+rVV10 relaxation (8 atoms, 32 k-points, 6 steps): 16 s on 4 vCPUs (Intel Xeon).", "Our DFT code, r²SCAN+rVV10 relaxation (8 atoms, 140 k-points, 2 steps): 9 s on 16 vCPUs (Intel Xeon).", "Our DFT code, r²SCAN+rVV10 single point with band energies (8 atoms, 32 k-points, bands at 92 k-points): 7 s on 16 vCPUs (AMD EPYC).", "Our DFT code, r²SCAN+rVV10 single point with band energies (8 atoms, 32 k-points, bands at 5 k-points): 12 s on 4 vCPUs (Intel Xeon).", "Our DFT code, r²SCAN+rVV10+SOC single point with band energies, 2 runs (8 atoms, 24 k-points): 5 s (bands at 12 k-points) and 18 s (with a search for the band edges over many further k-points) on 16 vCPUs.", "Together these used 14 vCPU-minutes."]}}